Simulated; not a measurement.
{"material": "amorphous Y₀.₆Ga₀.₄O₁.₅ on Si", "family": "amorphous insulators on silicon, germanium and other cubic channels", "design": {"channel": "Si", "host": "Y", "guest": "Ga", "share": 0.4, "nitrogen": 0}, "what": "one periodic stack of amorphous Y₀.₆Ga₀.₄O₁.₅ and Si(001), with two interfaces", "formula": "Ga19Y29O88Si88", "method": "A stack is periodic, with two abrupt interfaces on Si(001), and has no native oxide, interlayer, hydrogen or fixed charge. The insulator has just enough extra anions to take the electrons of the faces' cut bonds. The insulator was melted and quenched between the faces by the learned potential PET-MAD, with every mass set to 25 u, under restraints that keep the channel whole, its back bonds free of anions, the anions apart and the film unpolarised. Then r²SCAN relaxed it for up to about eight steps at one k-point, with the channel's inner planes held, and lined up the two sides by the potentials at their atoms. The insulator's edges are medians over 6 cells of the glass alone, which PET-MAD quenched and r²SCAN relaxed. They are from PBE0 with 1/ε∞ of exact exchange, in one snapshot of PET-MAD's zero-point and 300 K vibrations. The channel's edges are HSE06's at r²SCAN's lattice, with the valence edge raised as spin–orbit coupling raises r²SCAN's. The code is our DFT code, but for the channel's lattice and spin–orbit shift and the glass's ε∞, which are VASP's.", "check_against_measurements": {"summary": "This method failed its check, against internal photoemission from one group on 12 channels and photoemission from seven groups on silicon. Between channels, a change in the insulator's conduction edge over the channel's valence edge was 0.68 eV off (root mean square), where 0.5 was allowed and predicting no change gives 0.70. A change of insulator was 0.69 eV off for electrons, against 0.64, and 0.87 for holes, against 0.92. Without silica, both were about twice as far off as predicting no change. Against internal photoemission, the conduction edges of insulators other than silica lay 0.5 eV too low on silicon, on average, and 0.5 eV too high on germanium. Barriers for holes were 0.7 eV too high on average, and Al₂O₃'s and HfO₂'s on silicon 0.9 to 2.3 eV too high. Nine of the alloy channels weren't compared, SiGe among them. The channel's gap, which the barrier for electrons subtracts, is unchecked, as are the density, the permittivity and the bonds.", "properties": {}}, "caveats": ["The potential feels no long-range field, and it sets where the ions near the interface end up, and so the interface's dipole. Melting eight pairs again in r²SCAN moved their mean barriers by up to 0.7 eV, and the standard errors leave that out.", "A stack has a gap if r²SCAN gives it over 0.3 eV at its one k-point. The others are averaged in, and the mean is unsound if they are the majority.", "By our own rule, a cell is partly crystallised if its cations' strongest Bragg peak is over half a perfect crystal's. Glassy ones have 0.15 to 0.4 of it, and some lie between.", "The hybrid's gaps of these glasses can miss those of real films by about 2 eV either way. Silica's is 9.9 eV against a measured 8.9 (Afanas'ev and Stesmans, 2000)."], "against_photoemission": "This very pair wasn't compared. In the check's Y₂O₃ on Si, the insulator's conduction edge over the channel's valence edge is 0.13 eV below the median of 2 series of measurements (whose values span 0.4 eV), and the barrier for holes is 0.14 eV below the median of 2 series of measurements (whose values span 0.8 eV). This design may miss by another amount.", "this_stack": {"electron_barrier_ev": 0.572, "hole_barrier_ev": 3.793, "r2scan_gap_at_one_k_point_ev": 0.905}, "mean_of_all_stacks": {"electron_barrier_ev": 1.019, "hole_barrier_ev": 3.346, "percent_with_a_gap": 100.0}, "partly_crystallised": false, "strongest_bragg_peak_of_the_cations": 0.306, "mean_atom_of_the_channel_faces": {"bonds_to_insulator_anions": 2.062, "bonds_to_insulator_cations": 0.0, "bonds_along_the_face": 0.0, "share_with_under_four_bonds": 0.0}, "largest_force_left_ev_angstrom": 0.123, "quench_ps": 14.4, "structure_from_learned_potential": {"lattice_angstrom": [[10.88, 0.0, 0.0], [0.0, 10.88, 0.0], [0.0, 0.0, 32.231]], "sites_fractional": [["Si", 0.0215, 0.0119, 0.4242], ["Si", 0.2265, 0.222, 0.4243], ["Si", 0.0205, 0.5267, 0.4216], ["Si", 0.2259, 0.7387, 0.4254], ["Si", 0.5209, 0.0225, 0.4248], ["Si", 0.733, 0.2273, 0.4253], ["Si", 0.5155, 0.5282, 0.4214], ["Si", 0.7288, 0.7358, 0.4219], ["Si", 0.1224, 0.3724, 0.3825], ["Si", 0.3768, 0.1263, 0.3814], ["Si", 0.1237, 0.8743, 0.3799], ["Si", 0.3729, 0.6348, 0.3807], ["Si", 0.6263, 0.3754, 0.3835], ["Si", 0.8788, 0.1251, 0.3825], ["Si", 0.6242, 0.8802, 0.3808], ["Si", 0.8773, 0.6317, 0.3804], ["Si", 0.9987, 0.2503, 0.3386], ["Si", 0.2525, 0.9994, 0.3385], ["Si", 0.9993, 0.7532, 0.337], ["Si", 0.2511, 0.4992, 0.3394], ["Si", 0.5004, 0.2539, 0.3389], ["Si", 0.7539, 0.0013, 0.3387], ["Si", 0.5002, 0.7542, 0.3378], ["Si", 0.7513, 0.4996, 0.3393], ["Si", 0.125, 0.125, 0.2954], ["Si", 0.375, 0.375, 0.2954], ["Si", 0.125, 0.625, 0.2954], ["Si", 0.375, 0.875, 0.2954], ["Si", 0.625, 0.125, 0.2954], ["Si", 0.875, 0.375, 0.2954], ["Si", 0.625, 0.625, 0.2954], ["Si", 0.875, 0.875, 0.2954], ["Si", 0.0, 0.0, 0.2532], ["Si", 0.25, 0.25, 0.2532], ["Si", 0.0, 0.5, 0.2532], ["Si", 0.25, 0.75, 0.2532], ["Si", 0.5, 0.0, 0.2532], ["Si", 0.75, 0.25, 0.2532], ["Si", 0.5, 0.5, 0.2532], ["Si", 0.75, 0.75, 0.2532], ["Si", 0.125, 0.375, 0.211], ["Si", 0.375, 0.125, 0.211], ["Si", 0.125, 0.875, 0.211], ["Si", 0.375, 0.625, 0.211], ["Si", 0.625, 0.375, 0.211], ["Si", 0.875, 0.125, 0.211], ["Si", 0.625, 0.875, 0.211], ["Si", 0.875, 0.625, 0.211], ["Si", 0.0, 0.25, 0.1688], ["Si", 0.25, 0.0, 0.1688], ["Si", 0.0, 0.75, 0.1688], ["Si", 0.25, 0.5, 0.1688], ["Si", 0.5, 0.25, 0.1688], ["Si", 0.75, 0.0, 0.1688], ["Si", 0.5, 0.75, 0.1688], ["Si", 0.75, 0.5, 0.1688], ["Si", 0.125, 0.125, 0.1266], ["Si", 0.375, 0.375, 0.1266], ["Si", 0.125, 0.625, 0.1266], ["Si", 0.375, 0.875, 0.1266], ["Si", 0.625, 0.125, 0.1266], ["Si", 0.875, 0.375, 0.1266], ["Si", 0.625, 0.625, 0.1266], ["Si", 0.875, 0.875, 0.1266], ["Si", 0.0032, 0.0039, 0.0834], ["Si", 0.2437, 0.2513, 0.0858], ["Si", 0.9994, 0.5035, 0.0847], ["Si", 0.253, 0.7476, 0.082], ["Si", 0.5031, 0.999, 0.0844], ["Si", 0.7502, 0.2477, 0.0838], ["Si", 0.505, 0.5016, 0.0816], ["Si", 0.7449, 0.7537, 0.0838], ["Si", 0.1288, 0.3824, 0.043], ["Si", 0.3661, 0.1201, 0.0468], ["Si", 0.128, 0.8787, 0.0408], ["Si", 0.3852, 0.6292, 0.0368], ["Si", 0.6245, 0.3639, 0.0398], ["Si", 0.8812, 0.1337, 0.0405], ["Si", 0.6301, 0.8843, 0.0384], ["Si", 0.8781, 0.6351, 0.0455], ["Si", 0.979, 0.2916, 0.0008], ["Si", 0.2737, 0.9867, 0.9993], ["Si", 0.9801, 0.7725, 0.0029], ["Si", 0.2805, 0.4721, 0.0005], ["Si", 0.4708, 0.2506, 0.0041], ["Si", 0.7842, 0.9879, 0.9976], ["Si", 0.4913, 0.7805, 0.9943], ["Si", 0.7338, 0.4399, 0.9823], ["O", 0.0233, 0.2441, 0.9546], ["O", 0.3803, 0.8852, 0.9814], ["O", 0.0334, 0.035, 0.9039], ["Y", 0.4167, 0.9376, 0.9097], ["O", 0.4595, 0.9755, 0.4675], ["O", 0.965, 0.9505, 0.4649], ["O", 0.3243, 0.2453, 0.7979], ["Ga", 0.9795, 0.7698, 0.6068], ["O", 0.7427, 0.1, 0.7782], ["Y", 0.8059, 0.6702, 0.8325], ["O", 0.3087, 0.5362, 0.8707], ["Y", 0.6281, 0.1968, 0.9131], ["Ga", 0.3892, 0.2631, 0.5795], ["O", 0.3749, 0.4061, 0.5494], ["O", 0.3246, 0.5519, 0.6273], ["O", 0.2227, 0.7186, 0.6934], ["Ga", 0.4492, 0.0025, 0.7404], ["O", 0.1498, 0.1367, 0.6835], ["O", 0.8807, 0.8761, 0.9858], ["Y", 0.8177, 0.5175, 0.671], ["O", 0.1443, 0.6103, 0.4348], ["Y", 0.5036, 0.5001, 0.6625], ["Y", 0.1347, 0.049, 0.6046], ["O", 0.4955, 0.1237, 0.7064], ["O", 0.9712, 0.9335, 0.6226], ["O", 0.6586, 0.6462, 0.6837], ["Y", 0.6664, 0.9783, 0.8235], ["O", 0.9782, 0.6526, 0.7971], ["Ga", 0.344, 0.7257, 0.7336], ["Y", 0.3403, 0.2127, 0.6693], ["O", 0.2873, 0.3846, 0.7007], ["O", 0.6048, 0.6025, 0.8756], ["O", 0.5752, 0.0178, 0.884], ["O", 0.8508, 0.6975, 0.6321], ["O", 0.4358, 0.1262, 0.5483], ["O", 0.5707, 0.5554, 0.5959], ["Ga", 0.8619, 0.0492, 0.906], ["Y", 0.8936, 0.3785, 0.9021], ["Ga", 0.1705, 0.9786, 0.7009], ["Y", 0.6499, 0.7706, 0.6228], ["Ga", 0.4033, 0.5536, 0.5778], ["O", 0.4737, 0.8325, 0.7409], ["O", 0.2487, 0.9429, 0.6511], ["O", 0.6565, 0.3877, 0.6762], ["O", 0.3852, 0.7953, 0.8597], ["Ga", 0.6797, 0.4422, 0.5707], ["O", 0.2468, 0.2093, 0.6055], ["Y", 0.6725, 0.2419, 0.721], ["Y", 0.3068, 0.0547, 0.5007], ["O", 0.0273, 0.9147, 0.7226], ["Ga", 0.4278, 0.1605, 0.8332], ["O", 0.8849, 0.406, 0.9849], ["O", 0.0264, 0.401, 0.6428], ["O", 0.1494, 0.7284, 0.6092], ["O", 0.4575, 0.5076, 0.467], ["O", 0.7576, 0.0477, 0.9512], ["Y", 0.925, 0.0537, 0.7612], ["Y", 0.2806, 0.46, 0.4937], ["Ga", 0.6672, 0.6543, 0.9265], ["O", 0.8359, 0.437, 0.8414], ["O", 0.1392, 0.5583, 0.5265], ["O", 0.139, 0.1029, 0.4401], ["O", 0.3889, 0.6674, 0.5366], ["Y", 0.1521, 0.6108, 0.8321], ["O", 0.6281, 0.1232, 0.437], ["Y", 0.9377, 0.5362, 0.5263], ["O", 0.4636, 0.311, 0.6282], ["Y", 0.9331, 0.448, 0.7744], ["O", 0.6739, 0.2769, 0.5567], ["O", 0.7927, 0.2763, 0.4675], ["O", 0.8178, 0.4498, 0.6044], ["Y", 0.6316, 0.4227, 0.822], ["O", 0.7097, 0.3782, 0.9359], ["Ga", 0.0205, 0.9258, 0.8588], ["O", 0.1353, 0.4338, 0.8015], ["O", 0.4541, 0.7723, 0.6338], ["Y", 0.5898, 0.6835, 0.5091], ["Y", 0.2882, 0.9184, 0.8113], ["Ga", 0.8493, 0.0366, 0.643], ["O", 0.7513, 0.7788, 0.4699], ["O", 0.6203, 0.6335, 0.4346], ["O", 0.2784, 0.9805, 0.745], ["O", 0.6997, 0.9825, 0.6248], ["O", 0.8293, 0.6633, 0.9035], ["O", 0.7242, 0.5487, 0.5275], ["Y", 0.3718, 0.4192, 0.7644], ["Y", 0.1925, 0.7507, 0.5354], ["O", 0.544, 0.7652, 0.9454], ["Y", 0.1702, 0.5203, 0.6659], ["O", 0.3147, 0.0584, 0.8626], ["O", 0.2485, 0.0518, 0.9532], ["O", 0.0866, 0.0008, 0.8133], ["O", 0.6556, 0.84, 0.5513], ["Ga", 0.2079, 0.4474, 0.906], ["O", 0.015, 0.2281, 0.7656], ["O", 0.693, 0.7977, 0.7989], ["O", 0.5569, 0.3453, 0.7655], ["O", 0.0513, 0.7165, 0.9634], ["O", 0.1979, 0.9603, 0.547], ["O", 0.7427, 0.5521, 0.7796], ["O", 0.0528, 0.5226, 0.8919], ["O", 0.1706, 0.2846, 0.8893], ["O", 0.8215, 0.199, 0.8855], ["O", 0.5384, 0.2665, 0.8561], ["Ga", 0.8078, 0.2385, 0.5217], ["O", 0.969, 0.751, 0.5477], ["O", 0.0702, 0.7705, 0.8714], ["O", 0.3779, 0.3616, 0.9886], ["O", 0.8484, 0.1054, 0.6964], ["O", 0.4307, 0.5835, 0.7243], ["O", 0.944, 0.173, 0.6217], ["O", 0.8485, 0.9341, 0.8616], ["O", 0.9427, 0.3282, 0.5427], ["Ga", 0.9967, 0.6748, 0.9137], ["O", 0.9532, 0.4908, 0.4636], ["Y", 0.1434, 0.2343, 0.8183], ["Ga", 0.1399, 0.1526, 0.9259], ["Ga", 0.2901, 0.7785, 0.6399], ["Y", 0.8513, 0.8875, 0.5146], ["O", 0.6998, 0.5838, 0.9766], ["O", 0.4743, 0.025, 0.7983], ["Ga", 0.4451, 0.6352, 0.8564], ["Y", 0.0565, 0.7269, 0.7394], ["O", 0.004, 0.5589, 0.7117], ["O", 0.2489, 0.8006, 0.4703], ["Y", 0.6236, 0.0552, 0.5654], ["O", 0.509, 0.1698, 0.9642], ["O", 0.233, 0.7287, 0.7798], ["O", 0.2226, 0.5104, 0.9567], ["O", 0.4783, 0.5629, 0.8054], ["Ga", 0.9358, 0.3288, 0.5997], ["O", 0.2773, 0.2621, 0.4705], ["Y", 0.6087, 0.6716, 0.7499], ["O", 0.7969, 0.0721, 0.5329], ["O", 0.8501, 0.3615, 0.7215], ["Y", 0.9929, 0.2536, 0.6902]]}, "structure_after_r2scan": {"lattice_angstrom": [[10.88, 0.0, 0.0], [0.0, 10.88, 0.0], [0.0, 0.0, 32.231]], "sites_fractional": [["Si", 0.016, 0.0076, 0.423], ["Si", 0.2239, 0.2166, 0.4237], ["Si", 0.0208, 0.5266, 0.4201], ["Si", 0.2245, 0.7398, 0.4246], ["Si", 0.5208, 0.0179, 0.4248], ["Si", 0.729, 0.2261, 0.4241], ["Si", 0.5104, 0.523, 0.42], ["Si", 0.7257, 0.7292, 0.4211], ["Si", 0.1231, 0.3711, 0.3826], ["Si", 0.3749, 0.1219, 0.3817], ["Si", 0.1203, 0.8721, 0.3791], ["Si", 0.3705, 0.6343, 0.3805], ["Si", 0.6231, 0.3729, 0.3827], ["Si", 0.8761, 0.1249, 0.3823], ["Si", 0.624, 0.8773, 0.3808], ["Si", 0.8761, 0.6294, 0.3796], ["Si", 0.9981, 0.2493, 0.3384], ["Si", 0.2505, 0.9977, 0.3381], ["Si", 0.9975, 0.7511, 0.3362], ["Si", 0.25, 0.4987, 0.3391], ["Si", 0.4981, 0.2506, 0.3387], ["Si", 0.7527, 0.0, 0.3384], ["Si", 0.4996, 0.7527, 0.3376], ["Si", 0.7494, 0.4978, 0.3388], ["Si", 0.125, 0.125, 0.2954], ["Si", 0.375, 0.375, 0.2954], ["Si", 0.125, 0.625, 0.2954], ["Si", 0.375, 0.875, 0.2954], ["Si", 0.625, 0.125, 0.2954], ["Si", 0.875, 0.375, 0.2954], ["Si", 0.625, 0.625, 0.2954], ["Si", 0.875, 0.875, 0.2954], ["Si", 0.0, 0.0, 0.2532], ["Si", 0.25, 0.25, 0.2532], ["Si", 0.0, 0.5, 0.2532], ["Si", 0.25, 0.75, 0.2532], ["Si", 0.5, 0.0, 0.2532], ["Si", 0.75, 0.25, 0.2532], ["Si", 0.5, 0.5, 0.2532], ["Si", 0.75, 0.75, 0.2532], ["Si", 0.125, 0.375, 0.211], ["Si", 0.375, 0.125, 0.211], ["Si", 0.125, 0.875, 0.211], ["Si", 0.375, 0.625, 0.211], ["Si", 0.625, 0.375, 0.211], ["Si", 0.875, 0.125, 0.211], ["Si", 0.625, 0.875, 0.211], ["Si", 0.875, 0.625, 0.211], ["Si", 0.0, 0.25, 0.1688], ["Si", 0.25, 0.0, 0.1688], ["Si", 0.0, 0.75, 0.1688], ["Si", 0.25, 0.5, 0.1688], ["Si", 0.5, 0.25, 0.1688], ["Si", 0.75, 0.0, 0.1688], ["Si", 0.5, 0.75, 0.1688], ["Si", 0.75, 0.5, 0.1688], ["Si", 0.125, 0.125, 0.1266], ["Si", 0.375, 0.375, 0.1266], ["Si", 0.125, 0.625, 0.1266], ["Si", 0.375, 0.875, 0.1266], ["Si", 0.625, 0.125, 0.1266], ["Si", 0.875, 0.375, 0.1266], ["Si", 0.625, 0.625, 0.1266], ["Si", 0.875, 0.875, 0.1266], ["Si", 0.0042, 0.0016, 0.0833], ["Si", 0.2442, 0.2497, 0.0859], ["Si", 0.9969, 0.5065, 0.0845], ["Si", 0.2536, 0.7469, 0.0821], ["Si", 0.503, 0.997, 0.0844], ["Si", 0.7506, 0.2467, 0.084], ["Si", 0.5053, 0.4995, 0.0816], ["Si", 0.7512, 0.7482, 0.0834], ["Si", 0.1254, 0.3797, 0.0436], ["Si", 0.3636, 0.1157, 0.0467], ["Si", 0.1238, 0.8712, 0.0402], ["Si", 0.383, 0.6249, 0.0366], ["Si", 0.6221, 0.3593, 0.0399], ["Si", 0.8793, 0.1295, 0.0404], ["Si", 0.6295, 0.8783, 0.039], ["Si", 0.8598, 0.6113, 0.0412], ["Si", 0.9797, 0.2851, 0.0004], ["Si", 0.2708, 0.9801, 0.9999], ["Si", 0.9725, 0.7595, 0.0043], ["Si", 0.277, 0.4667, 0.0007], ["Si", 0.4683, 0.2464, 0.0044], ["Si", 0.782, 0.9806, 0.9983], ["Si", 0.4906, 0.7756, 0.9944], ["Si", 0.7348, 0.4406, 0.9848], ["O", 0.0237, 0.2333, 0.9544], ["O", 0.3791, 0.8804, 0.9822], ["O", 0.028, 0.0272, 0.9026], ["Y", 0.4103, 0.9244, 0.9103], ["O", 0.4659, 0.9686, 0.4686], ["O", 0.9603, 0.9455, 0.4641], ["O", 0.3145, 0.2243, 0.7971], ["Ga", 0.9655, 0.7536, 0.6042], ["O", 0.7313, 0.0812, 0.7777], ["Y", 0.7986, 0.648, 0.8318], ["O", 0.3008, 0.5224, 0.8697], ["Y", 0.6225, 0.1887, 0.914], ["Ga", 0.3717, 0.2444, 0.5788], ["O", 0.3576, 0.3905, 0.5502], ["O", 0.3093, 0.5478, 0.6268], ["O", 0.2116, 0.7035, 0.6924], ["Ga", 0.4408, 0.9841, 0.7402], ["O", 0.1401, 0.1263, 0.6902], ["O", 0.8777, 0.869, 0.9865], ["Y", 0.8008, 0.5007, 0.6715], ["O", 0.1403, 0.614, 0.436], ["Y", 0.4859, 0.4803, 0.6627], ["Y", 0.1227, 0.0262, 0.6015], ["O", 0.4851, 0.1061, 0.7063], ["O", 0.9529, 0.9186, 0.6183], ["O", 0.6429, 0.6307, 0.6822], ["Y", 0.6574, 0.9591, 0.8236], ["O", 0.9707, 0.6328, 0.7962], ["Ga", 0.3333, 0.7122, 0.7329], ["Y", 0.3285, 0.1915, 0.6693], ["O", 0.2836, 0.3694, 0.6993], ["O", 0.5975, 0.5945, 0.8734], ["O", 0.5664, 0.0074, 0.8833], ["O", 0.8403, 0.6782, 0.6307], ["O", 0.4169, 0.1072, 0.548], ["O", 0.5542, 0.538, 0.5963], ["Ga", 0.8564, 0.0408, 0.9061], ["Y", 0.885, 0.3681, 0.9044], ["Ga", 0.1584, 0.9635, 0.7018], ["Y", 0.6354, 0.7557, 0.6212], ["Ga", 0.3888, 0.5395, 0.5772], ["O", 0.4669, 0.8148, 0.7396], ["O", 0.2328, 0.931, 0.6512], ["O", 0.6378, 0.3721, 0.6791], ["O", 0.3763, 0.7818, 0.8589], ["Ga", 0.6644, 0.4266, 0.5707], ["O", 0.2315, 0.1883, 0.6068], ["Y", 0.6599, 0.2232, 0.7219], ["Y", 0.2958, 0.0331, 0.496], ["O", 0.0153, 0.8979, 0.723], ["Ga", 0.4202, 0.144, 0.8332], ["O", 0.8872, 0.3967, 0.9815], ["O", 0.016, 0.3845, 0.6411], ["O", 0.1386, 0.7276, 0.6054], ["O", 0.4529, 0.5014, 0.466], ["O", 0.7529, 0.0391, 0.9513], ["Y", 0.9149, 0.0392, 0.7614], ["Y", 0.2757, 0.449, 0.4927], ["Ga", 0.659, 0.648, 0.9242], ["O", 0.8256, 0.4279, 0.842], ["O", 0.129, 0.5442, 0.5251], ["O", 0.1344, 0.0977, 0.4389], ["O", 0.3763, 0.6498, 0.5348], ["Y", 0.1434, 0.5952, 0.8318], ["O", 0.6259, 0.121, 0.4362], ["Y", 0.9271, 0.5233, 0.5233], ["O", 0.4463, 0.2941, 0.6277], ["Y", 0.9245, 0.4287, 0.7733], ["O", 0.6543, 0.2644, 0.5543], ["O", 0.786, 0.2753, 0.467], ["O", 0.7944, 0.4227, 0.6079], ["Y", 0.6216, 0.4067, 0.8219], ["O", 0.7054, 0.3675, 0.9383], ["Ga", 0.0121, 0.915, 0.8585], ["O", 0.1357, 0.4191, 0.7989], ["O", 0.4402, 0.7675, 0.6302], ["Y", 0.5814, 0.6685, 0.5071], ["Y", 0.2778, 0.9036, 0.8117], ["Ga", 0.8335, 0.0221, 0.6407], ["O", 0.7482, 0.7666, 0.4698], ["O", 0.6161, 0.6274, 0.4334], ["O", 0.2708, 0.9561, 0.7446], ["O", 0.6839, 0.9684, 0.6225], ["O", 0.8225, 0.6561, 0.9019], ["O", 0.7133, 0.5358, 0.529], ["Y", 0.3586, 0.4019, 0.7649], ["Y", 0.1811, 0.7374, 0.5327], ["O", 0.537, 0.7608, 0.9445], ["Y", 0.1595, 0.4998, 0.6662], ["O", 0.3061, 0.0435, 0.8625], ["O", 0.2452, 0.04, 0.9526], ["O", 0.0784, 0.9876, 0.8125], ["O", 0.6418, 0.8244, 0.5502], ["Ga", 0.2016, 0.4361, 0.9065], ["O", 0.9972, 0.2171, 0.7684], ["O", 0.6897, 0.78, 0.7972], ["O", 0.5451, 0.3272, 0.7663], ["O", 0.043, 0.7098, 0.9628], ["O", 0.1829, 0.947, 0.5439], ["O", 0.7343, 0.5319, 0.7773], ["O", 0.0461, 0.5117, 0.8917], ["O", 0.1662, 0.2741, 0.8887], ["O", 0.8164, 0.1906, 0.8855], ["O", 0.5281, 0.2528, 0.8561], ["Ga", 0.7891, 0.2274, 0.5203], ["O", 0.9575, 0.7354, 0.5453], ["O", 0.062, 0.7586, 0.8697], ["O", 0.3751, 0.3571, 0.9886], ["O", 0.8368, 0.0869, 0.6951], ["O", 0.4171, 0.5678, 0.7242], ["O", 0.9322, 0.157, 0.621], ["O", 0.8409, 0.9284, 0.8609], ["O", 0.9237, 0.318, 0.5424], ["Ga", 0.9896, 0.6654, 0.9136], ["O", 0.9476, 0.488, 0.461], ["Y", 0.1347, 0.2209, 0.8189], ["Ga", 0.1375, 0.1413, 0.9255], ["Ga", 0.2768, 0.7647, 0.6387], ["Y", 0.8458, 0.8798, 0.5128], ["O", 0.6831, 0.5769, 0.9732], ["O", 0.4652, 0.007, 0.7981], ["Ga", 0.4361, 0.6217, 0.8553], ["Y", 0.0473, 0.7097, 0.7391], ["O", 0.9967, 0.5395, 0.7114], ["O", 0.2468, 0.8074, 0.4693], ["Y", 0.6045, 0.0325, 0.5618], ["O", 0.5027, 0.1649, 0.964], ["O", 0.2236, 0.7121, 0.7794], ["O", 0.2189, 0.5034, 0.9563], ["O", 0.4698, 0.5459, 0.8047], ["Ga", 0.9209, 0.3136, 0.599], ["O", 0.2731, 0.2525, 0.4706], ["Y", 0.5978, 0.6523, 0.7495], ["O", 0.7797, 0.0605, 0.531], ["O", 0.8388, 0.3437, 0.72], ["Y", 0.9785, 0.2358, 0.6882]]}, "definitions": "The barrier for holes is the channel's valence edge less the insulator's, and that for electrons is the insulator's conduction edge less the channel's. By our own rule, the glass's valence edge passes over one filled level for every 20 anions, which in oxides usually puts it 0.2 to 0.7 eV under the highest, and with nitrogen can put it further. Its conduction edge passes over up to as many empty levels that are spread over fewer than ten atoms.", "run_times": ["r²SCAN and HSE06 on the channel's crystal in our DFT code (8 atoms): 26 s on 16 vCPUs (Intel Xeon).", "melt, quench and vibrations of the glass with PET-MAD, 6 runs (105 atoms): 2,072 to 2,583 s each on 4 vCPUs (AMD EPYC).", "r²SCAN relaxation of the glass in our DFT code, 6 runs (105 atoms): 153 to 570 s each on 16 vCPUs (AMD EPYC, Intel Xeon).", "levels of the glass in our DFT code, once with HSE06 and twice with dielectric-dependent PBE0, 6 runs (105 atoms): 259 to 563 s each on 16 vCPUs (AMD EPYC, Intel Xeon).", "melt and quench of the insulator on the channel with PET-MAD, 10 runs (224 atoms): 663 to 2,727 s each on 16 vCPUs (AMD EPYC, Intel Xeon).", "r²SCAN relaxation of the stack in our DFT code, 10 runs (224 atoms): 128 to 267 s each on 16 vCPUs (AMD EPYC, Intel Xeon)."]}